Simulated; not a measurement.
{"formula": "SrCu2Ag3", "space_group": "P6/mmm", "property": "optical response and colour of a metal", "method": {"name": "r²SCAN", "program": "dft", "known_error": "In our tests on 21 metals, its reflectance near 633 nm missed the measured one by 4 percentage points in the median, but by 19 to 28 in copper, TiN and AuAl₂, and in an earlier test by 38 in VN."}, "notes": ["The spectrum is that of independent particles, without local fields or spin–orbit coupling. The free electrons' damping isn't calculated, but taken as 0.1 eV. The transitions between bands are smeared by 0.1 eV, and their lifetimes, which would smooth peaks and dips, are left out.", "A reflectance is a flat surface's at normal incidence, and the colour is that of its mirror reflection in daylight. They and ε are means over polarisations. The film is free-standing and has that mean ε, and the sunlight is AM1.5G. The sphere is far smaller than the wavelength, and a value for a range is a mean over photon energy.", "r²SCAN puts the filled d bands of Cu and Ag too high, so any transitions from them begin too low, in a true metal by some tenths of an eV.", "The lowest plasmon is taken as the first energy at which ε₁ rises through zero with an ε₂ under 2, or under 5 if that zero is sharp."], "structure": {"cell": {"a": 5.638, "c": 4.208}, "sites": [["Sr", "1a", 0, 0, 0], ["Cu", "2c", "1/3", "2/3", 0], ["Ag", "3g", 0.5, 0, 0.5]], "relaxed_in": "r²SCAN", "starting_structure": "a calculated one from the Open Quantum Materials Database"}, "values": {"unscreened_plasma_energy_of_free_electrons_eV": 6.26, "least_unscreened_plasma_energy_over_polarisations_eV": 5.24, "polarisation_of_plasmon_and_onset": "along c", "lowest_plasmon_eV": null, "interband_onset_eV": null, "reflectance_percent": {"450 nm": 57, "550 nm": 73, "633 nm": 81, "650 nm": 82}, "permittivity_at_633_nm": {"ε1": -13, "ε2": 6.2}, "interband_ε2": {"0.5 eV": 42, "0.75 eV": 20, "1 eV": 17, "1.25 eV": 17, "1.5 eV": 16, "2 eV": 5.4, "3 eV": 4.4, "5 eV": 3.2}, "plasmonic_quality_−ε1/ε2_at_633_nm": 2.1, "colour_CIELAB": {"L*": 88, "a*": 3, "b*": 15, "C*": 15}, "sunlight_absorbed_by_an_opaque_piece_percent": 25, "daylight_through_a_10_nm_film_percent": 51, "width_of_hyperbolic_range_eV": 0.0, "absorption_of_a_small_sphere_in_water_um2_per_um3": {"400 to 700 nm": 38, "700 to 1350 nm": 3.3}, "mean_interband_ε2_from_800_to_2500_nm": 20}, "ground_state": {"method": "r²SCAN", "program": "dft", "energy_above_hull_meV_per_atom": 73, "magnetic_order": "none"}, "notes_on_the_results": {"notes": ["The free electrons' plasma energy is 6.26 eV (5.2 across c and 7.9 along c). The plasmon is given for light polarised along c, where the crystal conducts best. That polarisation's ε₁ first rises through zero at 5.02 eV, but with an ε₂ of 2.6 that is too damped to count as a plasmon. With such a loss a zero counts only if its width is under a fifth of its energy, and this one's width is 1.26 eV. That polarisation has no plasmon up to 23 eV.", "Up to 8 eV, the mean ε₂ of the transitions between bands has a local peak of 5.8 at 2.6 eV. For light polarised along c, the ε₂ of the transitions between bands is already over 1 at 0.3 eV, the lowest energy that is looked at, so no onset is given.", "At 633 nm, by axis, ε is −12 + 8.2i across c and −14 + 2.3i along c. Depending on the polarisation, it reflects 75% across c and 92% along c, a contrast of 17 points.", "The absorption of a small sphere of it in water has no strong, clear peak between 0.5 and 5 eV, but rises to 86 μm² per μm³ by 5 eV. The sphere's plasmon needs ε₁ near −3.5 and a small ε₂.", "From 6.47 eV to 8 eV, the highest that is looked at, ε₁ is negative for one polarisation and positive for another, and that is the widest of several such stretches. But to count as hyperbolic it has to be larger in size than ε₂ in both, and no such range is 0.05 eV wide. Within that stretch it comes nearest at 7.99 eV, where ε is −0.43 + 1.9i across c and 0.60 + 1.7i along c."]}, "run_times": {"this_property": ["r²SCAN single point with independent-particle optics (6 atoms, 640 k-points, 94 bands, k·p interpolation between the k-points): 53 s on 4 vCPUs (AMD EPYC)."]}}